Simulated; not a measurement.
{"formula": "CrV3O10", "space_group": "P-4m2", "property": "band gap", "method": {"name": "HSE06, without phonons or spin–orbit coupling", "program": "dft", "known_error": "In our tests on 44 magnetic insulators of 3d metals, HSE06 missed the measured gap, mostly an edge of absorption, by 0.7 eV on average, and was usually too wide."}, "notes": ["The least direct gap is taken within one spin.", "HSE06's band edges were sought on its k-mesh, at points where the ground state's bands lie at or near their edges, and where its own levels pointed to a narrower gap. So a place that symmetry doesn't fix is usually taken from those bands, and is only rough.", "HSE06 can hold up moments and open a false gap in a compound that is really a metal, as many with one d electron or a mixed valence are.", "Coordinates of k are in the reciprocal axes of the conventional cell.", "The remaining notes are on the crystal's structure and ground state.", "r²SCAN+U+rVV10 can choose the wrong magnetic order, or give one to a crystal that really has none."], "caution": "The crystal's structure or ground state is in some doubt; see the notes after the results.", "values": {"band_gap_eV": 0.41, "gap_type": "indirect", "valence_top_at": "A", "conduction_bottom_at": "Γ", "least_direct_gap_eV": 1.36, "least_direct_gap_at": "near k = (0.25, 0.25, 0.5)", "sizes_of_the_largest_moments_within_atomic_spheres_μB": {"Cr": 0.75}}, "structure": {"cell": {"a": 6.481, "c": 4.084}, "sites": [["Cr", "1a", 0, 0, 0], ["V", "1b", 0.5, 0.5, 0], ["V", "2g", 0, 0.5, 0.1415], ["O", "2g", 0, 0.5, 0.7526], ["O", "4j", 0.2114, 0, 0.7663], ["O", "4k", 0.2821, 0.5, 0.2365]], "relaxed_in": "r²SCAN+U+rVV10 (U = 1 eV on Cr and 1 eV on V)", "starting_structure": "a calculated one from the Alexandria database"}, "ground_state": {"method": "r²SCAN+U+rVV10", "program": "dft", "energy_above_hull_meV_per_atom": 84, "band_gap_eV": 0.0, "magnetic_order": "ferromagnetic"}, "notes_on_the_results": {"notes": ["Both edges belong to the majority spin.", "The remaining notes are on the crystal's structure and ground state.", "Another structure of this formula, one from the Materials Project in space group I-42m, lies 13 meV per atom below the crystal.", "The Cr ions lie on a symmetry axis and, by a rough count from the net moment, may have their d level partly filled. Uniform strains that split it led to no clearly lower state, but no run started from a Jahn–Teller distortion that alternates from ion to ion. So r²SCAN+U+rVV10 could have missed a gap that needs such a distortion, or an order of the orbitals or charges.", "The ground state's Fermi level lies about 0.6 eV above a gap of about 0.7 eV, with 1 electron between them for every 14 atoms.", "The crystal comes out as a metal with its U, which suits insulators: a U favours moments, and an order of charges or orbitals that would open a gap can be missed."]}, "run_times": {"this_property": ["HSE06 single point with band energies, 5 runs (14 atoms, 108 k-points, spin-polarised): from 52 s (bands at 1 k-point) to 1.7 min (bands at 7 k-points) on 16 vCPUs (AMD EPYC), summing to 5.8 min.", "PBEsol+U single point, 2 runs (14 atoms, 16 k-points, spin-polarised): 7 to 9 s each on 4 vCPUs (AMD EPYC).", "PBEsol+U search for the lowest filling of the orbitals (14 atoms, 16 k-points, spin-polarised, light settings): 81 s on 4 vCPUs (AMD EPYC).", "Together these used 1.7 vCPU-hours."]}}